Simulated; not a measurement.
{"formula": "Ti3Ir", "space_group": "Pm-3n", "property": "magnetic order and moments", "units": {"net spin moment": "μB per formula unit", "spin moment of Ti": "μB"}, "notes": ["An atom's calculated moment is the spin within a sphere whose radius is about 0.4 of its shortest bond. That isn't what is measured: in an ionic crystal it leaves out part of the ion's spin, a tenth in one test. So no difference from a measured moment is worked out.", "The measured volume is a single paper's, mostly at room temperature, and other papers' can differ from it by 1 or 2%.", "A hybrid's magnetic order is among a few collinear orders from r²SCAN's search.", "A ground state's net spin moment is of the spins alone.", "A ground state's spin moment of Ti is of the spin within an atomic sphere.", "A ground state's magnetic order is among collinear orders.", "The starting structure is a measured one from the Crystallography Open Database, with 8 atoms in the primitive cell.", "Each ground state has the lowest of a few collinear magnetic orders, which needn't be the real crystal's.", "A method without structure_from relaxed the crystal itself. Its time sums all of its runs on this crystal, with any search of magnetic orders. A method with structure_from starts from that ground state, whose runs its time leaves out, and so does one with relaxed_again_from, which then relaxes the crystal by its own method. Runs on elements and free atoms, which many crystals share, are mostly left out too. Machines differ, so like runs' times can differ severalfold. K-points are counted before symmetry."], "calculated": {"the local density approximation": [{"method": "LDA", "program": "our DFT code", "values": {"magnetic order": "none", "net spin moment": 0.0, "spin moment of Ti": 0.0}, "volume_above_measured_percent": -5.9, "vCPU_hours": 0.15, "longest_run": "Our DFT code, LDA single point (16 atoms, 128 k-points, spin-polarised, light settings): 17 s on 4 vCPUs (AMD EPYC)"}], "GGAs": [{"method": "AM05", "program": "VASP 6.6.1", "values": {"magnetic order": "none", "net spin moment": 0.0, "spin moment of Ti": 0.0}, "volume_above_measured_percent": -3.5}, {"method": "BLYP", "program": "our DFT code", "values": {"magnetic order": "none", "net spin moment": 0.0, "spin moment of Ti": 0.0}, "volume_above_measured_percent": 3.7, "vCPU_hours": 0.18, "longest_run": "Our DFT code, BLYP single point (16 atoms, 128 k-points, spin-polarised, light settings): 28 s on 4 vCPUs (AMD EPYC)"}, {"method": "PBE", "program": "our DFT code", "values": {"magnetic order": "none", "net spin moment": 0.0, "spin moment of Ti": 0.0}, "volume_above_measured_percent": 0.4, "vCPU_hours": 0.17, "longest_run": "Our DFT code, PBE single point (16 atoms, 128 k-points, spin-polarised, light settings): 26 s on 4 vCPUs (AMD EPYC)"}, {"method": "PBEsol", "program": "our DFT code", "values": {"magnetic order": "none", "net spin moment": 0.0, "spin moment of Ti": 0.0}, "volume_above_measured_percent": -3.2, "vCPU_hours": 0.15, "longest_run": "Our DFT code, PBEsol single point (16 atoms, 128 k-points, spin-polarised, light settings): 19 s on 4 vCPUs (AMD EPYC)"}, {"method": "revPBE", "program": "our DFT code", "values": {"magnetic order": "none", "net spin moment": 0.0, "spin moment of Ti": 0.0}, "volume_above_measured_percent": 2.0, "vCPU_hours": 0.19, "longest_run": "Our DFT code, revPBE single point (16 atoms, 128 k-points, spin-polarised, light settings): 34 s on 4 vCPUs (AMD EPYC)"}, {"method": "RPBE", "program": "our DFT code", "values": {"magnetic order": "none", "net spin moment": 0.0, "spin moment of Ti": 0.0}, "volume_above_measured_percent": 2.7, "vCPU_hours": 0.2, "longest_run": "Our DFT code, RPBE single point (16 atoms, 128 k-points, spin-polarised, light settings): 36 s on 4 vCPUs (AMD EPYC)"}], "GGAs with dispersion forces": [{"method": "BEEF-vdW", "program": "VASP 6.6.1", "values": {"magnetic order": "none", "net spin moment": 0.0, "spin moment of Ti": 0.0}, "volume_above_measured_percent": 0.6}, {"method": "optB86b-vdW", "program": "VASP 6.6.1", "values": {"magnetic order": "none", "net spin moment": 0.0, "spin moment of Ti": 0.0}, "volume_above_measured_percent": -1.9}, {"method": "optB88-vdW", "program": "VASP 6.6.1", "values": {"magnetic order": "none", "net spin moment": 0.0, "spin moment of Ti": 0.0}, "volume_above_measured_percent": -0.6}, {"method": "PBE+D3", "program": "our DFT code", "values": {"magnetic order": "none", "net spin moment": 0.0, "spin moment of Ti": 0.0}, "volume_above_measured_percent": -3.7, "vCPU_hours": 0.16, "longest_run": "Our DFT code, PBE+D3 single point (16 atoms, 128 k-points, spin-polarised, light settings): 20 s on 4 vCPUs (AMD EPYC)"}, {"method": "rev-vdW-DF2", "program": "VASP 6.6.1", "values": {"magnetic order": "none", "net spin moment": 0.0, "spin moment of Ti": 0.0}, "volume_above_measured_percent": -1.7}, {"method": "revPBE+D3", "program": "our DFT code", "values": {"magnetic order": "none", "net spin moment": 0.0, "spin moment of Ti": 0.0}, "volume_above_measured_percent": -5.7, "vCPU_hours": 0.18, "longest_run": "Our DFT code, revPBE+D3 single point (16 atoms, 128 k-points, spin-polarised, light settings): 18 s on 4 vCPUs (AMD EPYC)"}, {"method": "rVV10", "program": "VASP 6.6.1", "values": {"magnetic order": "none", "net spin moment": 0.0, "spin moment of Ti": 0.0}, "volume_above_measured_percent": 1.8}, {"method": "vdW-DF-cx", "program": "VASP 6.6.1", "values": {"magnetic order": "none", "net spin moment": 0.0, "spin moment of Ti": 0.0}, "volume_above_measured_percent": -2.9}, {"method": "vdW-DF2", "program": "VASP 6.6.1", "values": {"magnetic order": "none", "net spin moment": 0.0, "spin moment of Ti": 0.0}, "volume_above_measured_percent": 5.8}, {"method": "vdW-DF3-opt2", "program": "VASP 6.6.1", "values": {"magnetic order": "none", "net spin moment": 0.0, "spin moment of Ti": 0.0}, "volume_above_measured_percent": -2.0}], "meta-GGAs": [{"method": "LAK", "program": "VASP 6.6.1", "qualified_as": {"magnetic order": "undecided"}, "values": {"magnetic order": "ferrimagnetic", "net spin moment": 0.39, "spin moment of Ti": 0.37}, "volume_above_measured_percent": 2.9}, {"method": "MS2", "program": "VASP 6.6.1", "notes": ["In our tests on magnetic metals, MS2's runs in VASP on one structure settled in states up to 0.17 eV per atom apart."], "values": {"magnetic order": "ferrimagnetic", "net spin moment": 0.25, "spin moment of Ti": 0.28}, "volume_above_measured_percent": -1.4}, {"method": "revTPSS", "program": "VASP 6.6.1", "values": {"magnetic order": "none", "net spin moment": 0.0, "spin moment of Ti": 0.0}, "volume_above_measured_percent": -2.4}, {"method": "r²SCAN", "program": "our DFT code", "values": {"magnetic order": "ferrimagnetic", "net spin moment": 0.35, "spin moment of Ti": 0.34}, "volume_above_measured_percent": -0.3, "vCPU_hours": 0.65, "longest_run": "Our DFT code, r²SCAN single point (16 atoms, 128 k-points, spin-polarised, light settings): 69 s on 4 vCPUs (AMD EPYC)"}, {"method": "r²SCAN", "program": "VASP 6.6.1", "qualified_as": {"magnetic order": "undecided"}, "values": {"magnetic order": "ferrimagnetic", "net spin moment": 0.34, "spin moment of Ti": 0.34}, "volume_above_measured_percent": -0.3}, {"method": "r²SCAN+D3", "program": "our DFT code", "qualified_as": {"magnetic order": "undecided"}, "values": {"magnetic order": "ferrimagnetic", "net spin moment": 0.33, "spin moment of Ti": 0.33}, "volume_above_measured_percent": -2.2, "vCPU_hours": 0.47, "longest_run": "Our DFT code, r²SCAN+D3 single point (8 atoms, 256 k-points, spin-polarised, light settings): 46 s on 4 vCPUs (AMD EPYC)"}, {"method": "r²SCAN+D4", "program": "our DFT code", "values": {"magnetic order": "ferrimagnetic", "net spin moment": 0.35, "spin moment of Ti": 0.34}, "volume_above_measured_percent": -1.0, "vCPU_hours": 0.67, "longest_run": "Our DFT code, r²SCAN+D4 single point (8 atoms, 256 k-points, spin-polarised, light settings): 61 s on 4 vCPUs (AMD EPYC)"}, {"method": "r²SCAN+rVV10", "program": "our DFT code", "values": {"magnetic order": "ferrimagnetic", "net spin moment": 0.34, "spin moment of Ti": 0.33}, "volume_above_measured_percent": -1.2, "vCPU_hours": 0.78, "longest_run": "Our DFT code, r²SCAN+rVV10 single point (8 atoms, 256 k-points, spin-polarised, light settings): 69 s on 4 vCPUs (AMD EPYC)"}, {"method": "SCAN", "program": "VASP 6.6.1", "values": {"magnetic order": "ferrimagnetic", "net spin moment": 0.42, "spin moment of Ti": 0.36}, "volume_above_measured_percent": -1.8}], "hybrid functionals": [{"method": "B3LYP", "program": "our DFT code", "qualified_as": {"magnetic order": "undecided"}, "notes": ["In a magnetic alloy or element, B3LYP has several states of the d orbitals, and one of lower symmetry may lie below this one. In our tests in HSE06 one did in four of eight such metals, by 0.04 to 0.21 eV per atom. Opposed spins can themselves lower the symmetry and reach such a state, so the difference between the two orders may be off by as much."], "values": {"magnetic order": "ferromagnetic", "net spin moment": 1.5, "spin moment of Ti": 0.37}, "volume_above_measured_percent": 1.6, "vCPU_hours": 8.1, "longest_run": "Our DFT code, B3LYP relaxation (8 atoms, 5×5×5 k-mesh, spin-polarised, 5 steps): 9.2 min on 16 vCPUs (Intel Xeon)"}, {"method": "HSE06", "program": "our DFT code", "qualified_as": {"magnetic order": "undecided"}, "notes": ["In a magnetic alloy or element, HSE06 has several states of the d orbitals, and one of lower symmetry may lie below this one. In our tests in HSE06 one did in four of eight such metals, by 0.04 to 0.21 eV per atom. Opposed spins can themselves lower the symmetry and reach such a state, so the difference between the two orders may be off by as much."], "values": {"magnetic order": "ferromagnetic", "net spin moment": 1.29, "spin moment of Ti": 0.33}, "volume_above_measured_percent": -1.0, "vCPU_hours": 5.1, "longest_run": "Our DFT code, HSE06 relaxation (8 atoms, 5×5×5 k-mesh, spin-polarised, 4 steps): 5.0 min on 16 vCPUs (AMD EPYC)"}, {"method": "HSE06+D3", "program": "our DFT code", "qualified_as": {"magnetic order": "undecided"}, "notes": ["In a magnetic alloy or element, HSE06+D3 has several states of the d orbitals, and one of lower symmetry may lie below this one. In our tests in HSE06 one did in four of eight such metals, by 0.04 to 0.21 eV per atom. Opposed spins can themselves lower the symmetry and reach such a state, so the difference between the two orders may be off by as much."], "values": {"magnetic order": "ferromagnetic", "net spin moment": 1.3, "spin moment of Ti": 0.33}, "volume_above_measured_percent": -6.1, "vCPU_hours": 7.6, "longest_run": "Our DFT code, HSE06+D3 relaxation (8 atoms, 5×5×5 k-mesh, spin-polarised, 7 steps): 17 min on 16 vCPUs (Intel Xeon)"}, {"method": "HSEsol", "program": "our DFT code", "qualified_as": {"magnetic order": "undecided"}, "notes": ["In a magnetic alloy or element, HSEsol has several states of the d orbitals, and one of lower symmetry may lie below this one. In our tests in HSE06 one did in four of eight such metals, by 0.04 to 0.21 eV per atom. Opposed spins can themselves lower the symmetry and reach such a state, so the difference between the two orders may be off by as much."], "values": {"magnetic order": "ferromagnetic", "net spin moment": 1.3, "spin moment of Ti": 0.33}, "volume_above_measured_percent": -3.4, "vCPU_hours": 6.4, "longest_run": "Our DFT code, HSEsol relaxation (8 atoms, 5×5×5 k-mesh, spin-polarised, 7 steps): 8.7 min on 16 vCPUs (AMD EPYC)"}, {"method": "PBE0", "program": "our DFT code", "notes": ["In a magnetic alloy or element, PBE0 has several states of the d orbitals, and one of lower symmetry may lie below this one. In our tests in HSE06 one did in four of eight such metals, by 0.04 to 0.21 eV per atom. Opposed spins can themselves lower the symmetry and reach such a state, so the difference between the two orders may be off by as much."], "values": {"magnetic order": "ferrimagnetic", "net spin moment": 0.16, "spin moment of Ti": 0.45}, "volume_above_measured_percent": -1.1, "vCPU_hours": 6.9, "longest_run": "Our DFT code, PBE0 relaxation (8 atoms, 5×5×5 k-mesh, spin-polarised, 6 steps): 8.1 min on 16 vCPUs (AMD EPYC)"}, {"method": "r²SCAN0", "program": "our DFT code", "qualified_as": {"magnetic order": "its energy against the other sort of order wasn't established"}, "values": {"magnetic order": "ferromagnetic", "net spin moment": 1.15, "spin moment of Ti": 0.31}, "volume_above_measured_percent": -1.5, "vCPU_hours": 5.7, "longest_run": "Our DFT code, r²SCAN0 relaxation (8 atoms, 5×5×5 k-mesh, spin-polarised, 6 steps): 5.7 min on 16 vCPUs (AMD EPYC)"}, {"method": "r²SCANh", "program": "our DFT code", "qualified_as": {"magnetic order": "its energy against the other sort of order wasn't established"}, "values": {"magnetic order": "ferromagnetic", "net spin moment": 1.26, "spin moment of Ti": 0.33}, "volume_above_measured_percent": -0.8, "vCPU_hours": 4.3, "longest_run": "Our DFT code, r²SCANh relaxation (8 atoms, 5×5×5 k-mesh, spin-polarised, 5 steps): 3.9 min on 16 vCPUs (AMD EPYC)"}]}, "without_a_value": [{"methods": ["OFR2 in VASP"], "why": "It gave no result. The electrons settled in another state when the bands were calculated."}], "notes_on_the_results": {"notes_on_several_methods": [{"methods": ["LAK", "r²SCAN", "SCAN"], "note": "Its ground state is ferrimagnetic by opposed spins, unequal in size or number, on sites that are all alike in the starting structure."}]}}